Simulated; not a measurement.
{"step": "HiPr-amd* → iPr-amd* + H*", "abbreviations": {"HiPr-amd": "N,N'-diisopropylacetamidine, C8H18N2", "iPr-amd": "N,N'-diisopropylacetamidinate, C8H17N2"}, "face": "δ-Ni₂Si(100)", "about": "Part of a network of reactions for the thermal atomic layer deposition of Ni2Si on itself. The slab was cut from the crystal at rev-vdW-DF2's lattice (a = 5.016, b = 3.715, c = 7.040 Å), and is 6.9 Å thick, with its lowest 44% of atoms held and Ni outermost. In rev-vdW-DF2 it had the lowest surface energy, by only 1 to 3%, of 57 endings of 9 low-index faces that aren't polar, each in its smallest cell, at chemical potentials midway between those of the film's equilibria with its two neighbouring solids. In rev-vdW-DF2's tests of this slab with Cl, CO and an adatom, a finer k-mesh than the energies' moved an energy of adsorption by up to 0.007 eV (0.5%), a wider cell (where the site was the same) by 0.009 eV (0.7%), and more held layers by 0.07 eV (5.0%), where the percentages are of those energies' mean size. The film is taken to be this form of the crystal, though it may grow in another, or be amorphous.", "method": "Plane-wave PAW DFT in our DFT code. rev-vdW-DF2 made the structures and vibrations, from starts that learned potentials proposed, and r²SCAN+rVV10, optB88-vdW and RPBE are single points on those structures. optB88-vdW is close kin to rev-vdW-DF2, so their agreement shows little, and RPBE has no dispersion, so it binds large fragments too weakly. A star marks what is adsorbed. Each fragment is alone in its cell on a clean face, where a film that grows is crowded and rough. Energies are electronic, with no zero-point energy unless they say so. The slab is Ni72Si36, with its lowest 48 atoms held, in a cell of 1.57 nm² by 25 Å, with a dipole correction. Its k-mesh is 2×2 shifted for structures and 2×2 shifted for energies, which are extrapolated from a Gaussian smearing of 0.2 eV. Each energy had a search for lower electronic states. rev-vdW-DF2's also tested for a magnet, and the other methods have spin only where it found one. Wavenumbers are with the slab held still, so by the reduced mass the stretch of a bond to one of its atoms is too low, by up to about half where that atom is much the lighter. Reactants and products are each at their lowest found, and apart, from runs that aren't among those timed here. Free molecules and solids were relaxed in rev-vdW-DF2 too, in cells and meshes of their own, and each method has one cutoff for them and the slab. Atoms count as bonded within 1.22 times the sum of their covalent radii plus 0.1 Å, and hollows of different stacking aren't told apart.", "search": "The learned potential PET-MAD began 18 scans and 40 guesses with the bonds half made, and refined the lowest, which it also tried at 24 other places. Another learned potential climbed from 32 copies of the lowest tops. DFT tried 4 of the lowest paths, and a lower one may exist. Moves between sites and conformers are taken to be faster than the step. One calculator jumped between all these structures, which is the likely cause of any warning on its trajectory's energy.", "known_errors": ["Against 15 barriers of small molecules on Ru, Rh, Ir and NiAl, derived from measurements (three are those of functionals that match molecular beams, one of them RPBE), the mean absolute error was 0.41 eV (46% of the mean size) in rev-vdW-DF2, 0.50 (55%) in r²SCAN+rVV10, 0.35 (39%) in optB88-vdW and 0.16 (18%) in RPBE. On average rev-vdW-DF2 put the 7 from the gas 0.56 eV (77%) too low, the 5 splittings on the surface 0.29 eV (31%) too low and the 3 recombinations 0.28 eV (22%) too high. In rev-vdW-DF2, 29 differences between them of over 0.2 eV (0.87 on average) were 58% off, and 86% had the right sign. So rev-vdW-DF2 missed our pass mark (0.2 eV and 25%, with differences under 50% off and 85% right in sign). RPBE met it. Trends between faces are barely tested. No measured case had a halogen, a precursor or a large ligand, or was on Mo or a silicide.", "A random 162 steps were searched again on PET-MAD alone, about three times as hard and from another seed. In rev-vdW-DF2 its top was over 0.1 eV lower (about 14% of a typical barrier) in 24, and that much higher in 11. Only 10 of the lower ones were converged saddles that lead to the products, and those were at most 0.5 eV lower.", "As a test of the program alone, VASP made r²SCAN+rVV10 single points on the same structures for 1099 steps of smaller fragments without spin. Its barriers differed from our DFT code's by a mean 0.004 eV (0.6% of their mean size), and by at most 0.03."], "outcome": "The top is a saddle that was converged on DFT's forces, with a negative curvature along its mode. DFT relaxations from its two sides gave the structures before and after it. Those could stop at 0.05 eV/Å, so either may be a shelf and no true minimum.", "top_above_the_reactants_eV": {"rev-vdW-DF2": 1.13, "r²SCAN+rVV10": 1.12, "optB88-vdW": 1.21, "RPBE": 1.1, "range": "0.11 eV, 10% of their mean size (0.09 eV without RPBE)"}, "top_above_the_free_molecule_eV": {"rev-vdW-DF2": -0.88, "r²SCAN+rVV10": -1.16, "optB88-vdW": -0.88, "RPBE": 0.84, "range": "2.00 eV, 213% of their mean size (0.28 eV without RPBE)", "signs": "differ, but only by RPBE's"}, "reaction_energy_eV": {"rev-vdW-DF2": 0.02, "r²SCAN+rVV10": 0.03, "optB88-vdW": 0.0, "RPBE": 0.19, "range": "0.19 eV, of values near zero (0.03 eV without RPBE)", "signs": "too near zero to tell"}, "rates": {"about": "By transition-state theory, at kT/h over the highest in free energy of the top and the two sides, with no tunnelling, diffusion or count of equivalent paths. Where two fragments meet, a constant is per site, and is to be multiplied by both coverages. The adsorbate's atoms vibrate harmonically on a rigid slab, with imaginary modes and those under 50 cm⁻¹ raised to that, which understates the entropy of what is loosely bound.", "°C": [200, 300, 400], "forward": {"rev-vdW-DF2_zero_point_change_to_the_top_eV": -0.2, "rev-vdW-DF2_prefactor_over_the_top_at_300_°C_per_s": "1.9e+13", "log10_rate_constant_per_s": {"rev-vdW-DF2": [3.3, 5.1, 6.4], "r²SCAN+rVV10": [3.5, 5.2, 6.5], "optB88-vdW": [2.5, 4.4, 5.8], "RPBE": [3.6, 5.4, 6.6], "range": [1.1, 1.0, 0.8], "range_without_RPBE": [1.0, 0.8, 0.7]}}, "backward": {"rev-vdW-DF2_zero_point_change_to_the_top_eV": -0.03, "rev-vdW-DF2_prefactor_over_the_top_at_300_°C_per_s": "2.1e+13", "log10_rate_constant_per_s": {"rev-vdW-DF2": [1.7, 3.8, 5.3], "r²SCAN+rVV10": [1.9, 4.0, 5.4], "optB88-vdW": [0.7, 2.9, 4.5], "RPBE": [3.9, 5.6, 6.8], "range": [3.2, 2.7, 2.3], "range_without_RPBE": [1.2, 1.1, 0.9]}}, "from_the_gas": {"about": "Of an ideal gas that is trapped at every collision, and then either leaves or takes this step, on 15 sites a nm².", "collisions_per_site_and_s_at_10_Pa": [6800.0, 6200.0, 5700.0], "log10_chance_per_collision": {"rev-vdW-DF2": [0.0, 0.0, 0.0], "r²SCAN+rVV10": [0.0, 0.0, 0.0], "optB88-vdW": [0.0, 0.0, 0.0], "RPBE": [-14.4, -12.9, -11.8], "range": [14.4, 12.9, 11.8], "range_without_RPBE": [0.0, 0.0, 0.0]}}}, "in_rev-vdW-DF2": {"apart": {"HiPr-amd*": "N to 1 Ni (×2)", "iPr-amd*": "N to 1 Ni; N to 1 Ni and 1 Si", "H*": "H to 2 Ni"}, "along_the_path": {"before": {"eV_against_the_top_on_the_structures_mesh": -0.98, "parting_N17–H18_Å": 1.03, "bonded": "N to 1 Ni (×2)"}, "top": {"eV_against_the_top_on_the_structures_mesh": 0.0, "parting_N17–H18_Å": 1.45, "bonded": "N to 1 Ni (×2); H to 1 Ni"}, "after": {"eV_against_the_top_on_the_structures_mesh": -0.62, "parting_N17–H18_Å": 2.52, "bonded": "N to 1 Ni (×2); H to 2 Ni"}}, "at_the_top": {"bonds_to_the_slab_Å": {"N6–Ni(s)": [1.92], "N17–Ni(s)": [2.03], "H18–Ni(s)": [1.63]}, "own_bonds_Å": {"C1–C5": 1.52, "C5–N6": 1.32, "N6–C7": 1.5, "C7–C9": 1.53, "C7–C13": 1.53, "C5–N17": 1.38, "N17–C19": 1.5, "C19–C21": 1.53, "C19–C25": 1.53}, "bader_charge_e": -0.23, "bader_charges_e": {"C1": 0.02, "C5": 0.99, "N6": -1.09, "C7": 0.31, "C9": 0.02, "C13": 0.02, "N17": -1.01, "C19": 0.33, "C21": 0.01, "C25": 0.01}, "work_function_eV": {"clean": 4.96, "with_it": 3.95}, "d_band_centre_of_the_bonded_atoms_when_clean_eV": -1.34, "largest_move_of_a_slab_atom_Å": 0.41, "wavenumbers_cm-1": "1178i 33 47 56 72 87 110 129 148 156 183 191 220 226 230 243 292 321 334 385 415 429 466 492 497 579 668 765 774 802 863 892 900 903 922 935 993 1003 1024 1085 1112 1115 1119 1148 1159 1263 1283 1304 1334 1337 1344 1350 1355 1360 1369 1375 1402 1411 1422 1429 1433 1436 1439 1451 1454 1467 1498 2835 2861 2931 2936 2944 2956 2968 2992 3000 3007 3008 3012 3014 3015 3024 3026 3145", "structure_Å": "C1 0.00 0.00 4.10; H2 0.94 -0.43 4.43; H3 0.01 1.06 4.38; H4 -0.81 -0.49 4.67; C5 -0.19 -0.16 2.61; N6 0.63 -0.94 1.92; C7 1.65 -1.83 2.58; H8 2.03 -2.42 1.73; C9 1.03 -2.88 3.51; H10 0.70 -2.49 4.48; H11 1.78 -3.66 3.70; H12 0.17 -3.36 3.01; C13 2.89 -1.11 3.13; H14 3.70 -1.84 3.23; H15 3.22 -0.33 2.42; H16 2.75 -0.64 4.11; N17 -1.21 0.55 2.02; H18 -0.76 1.44 0.97; C19 -2.12 1.34 2.93; H20 -1.98 0.94 3.94; C21 -1.76 2.82 2.96; H22 -2.39 3.35 3.69; H23 -0.70 2.98 3.23; H24 -1.93 3.29 1.98; C25 -3.60 1.10 2.62; H26 -3.82 0.03 2.48; H27 -3.91 1.62 1.69; H28 -4.21 1.49 3.45; Ni(s) 1.01 -1.22 0.07; Ni(s) -1.81 0.55 0.08"}}, "notes": ["Whatever has over nine atoms other than H is in a wider cell than the rest. Each energy is taken against its own cell's clean slab.", "No barrier was sought between the gas and its adsorbed state."], "run_times": ["a search for a fragment's poses with the learned potential PET-MAD (136 atoms): 1,771 s on 16 vCPUs (Intel Xeon).", "a search for a step's saddles with the learned potential PET-MAD (136 atoms): 2,188 s on 16 vCPUs (Intel Xeon).", "rev-vdW-DF2 search for a saddle and its ends in our DFT code, with the learned potential PET-MAD choosing the steps, 2 runs (136 atoms): 915 to 5,563 s each on 16 vCPUs (AMD EPYC, Intel Xeon).", "rev-vdW-DF2 relaxation of a slab in our DFT code (108 atoms): 70 s on 16 vCPUs (AMD EPYC).", "rev-vdW-DF2 single point on a slab in our DFT code, with a search for lower electronic states, 3 runs (108 to 136 atoms): 65 to 739 s each on 16 vCPUs (AMD EPYC).", "r²SCAN+rVV10 single point on a slab in our DFT code, with a search for lower electronic states, 2 runs (108 to 136 atoms): 272 to 324 s each on 16 vCPUs (AMD EPYC, Intel Xeon).", "optB88-vdW single point on a slab in our DFT code, with a search for lower electronic states, 2 runs (108 to 136 atoms): 62 to 76 s each on 16 vCPUs (AMD EPYC).", "RPBE single point on a slab in our DFT code, with a search for lower electronic states, 2 runs (108 to 136 atoms): 70 to 161 s each on 16 vCPUs (AMD EPYC, Intel Xeon).", "searches for saddles and their ends with a learned potential, and not DFT (136 atoms): 22 s on one shared H100.", "rev-vdW-DF2 force constants of an adsorbate by finite differences in our DFT code, 5 runs (136 atoms): 965 to 1,223 s each on 16 vCPUs (AMD EPYC)."]}